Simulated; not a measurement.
{"material": "amorphous SiO₂/largely crystalline HfO₂ with an oxide layer of 50% In and 50% Mo", "family": "dipole layers between amorphous silica and largely crystalline hafnia", "design": {"dopant": "Mo", "codopant": "In", "share": 50}, "added_cations_1e14_per_cm2": {"In": 3.63, "Mo": 3.63}, "method": "Learned potentials made this structure. NEP89 quenched the two films, and PET-MAD relaxed them, and then, with every mass set to 25 u, melted the middle of the stack at 5000 K, held it at 3200 K for 4.5 ps, cooled it to 1400 K in 9 ps and then to 100 K, and relaxed it. r²SCAN at 500 eV (PAW, Γ point, dipole correction) then relaxed it for up to 12 steps, towards 0.12 eV/Å. Atoms tagged 0 stayed where the potentials put them, and those tagged 2 moved as one body. The undoped stacks' and crystalline oxides' values were calculated beforehand in the DFT code, with the same PAW files. A threshold shift is the vacuum step of a blank, which is the same stack with a layer of HfO₂, less this stack's.", "check_against_measurements": "This method missed its check: for six elements, differences between mean shifts were 0.32 V off, where 0.25 was allowed and predicting no change gives 0.44. That supports a large change's direction, and not its size. The other quantities are unchecked. No measured shift was compared for In. No measured shift was compared for Mo.", "limits": "There is no silicon channel, gate metal or fixed charge, and the layer was put at the interface by hand. The potentials have no explicit long-range electrostatics. PET-MAD's energies favour large dipoles more than r²SCAN's do, so it probably exaggerates differences between layers. The slab's free faces can set its gap. The melt's height is fixed by an assumed volume for each oxide, which the added thickness mostly repeats.", "note": "This is one small glass. Its step scatters from glass to glass by 0.6 to 1.2 V, depending on the layer, so only the mean of many is a prediction. A state's shares are as the DFT code divides it among the atoms, and another division would give other shares.", "zero_of_the_shifts": "The blank only adds HfO₂ to HfO₂, which should shift nothing, yet its vacuum step lies 0.26 ± 0.05 V from that of the stack with no layer, for an unknown cause. So the zero of these shifts is unsure by about that much, and those from the blank were mostly more negative than the measured ones. This layer's mean shift is negative from the blank and positive from the stack with no layer, so the calculation doesn't show which way it moves a threshold.", "threshold_shift_of_all_cells_V": {"mean": -0.236, "standard_error": 0.079, "cells": 126, "mean_from_the_stack_with_no_layer": 0.022}, "r2SCAN": {"vacuum_step_hafnia_less_silica_eV": -1.976, "slab_gap_eV": 1.778, "highest_filled_state_shares": {"O": 0.96, "Si": 0.03, "Hf": 0.0, "Mo": 0.0, "In": 0.01}, "lowest_empty_state_shares": {"O": 0.36, "Si": 0.0, "Hf": 0.04, "Mo": 0.58, "In": 0.03}, "threshold_shift_V": 0.147, "largest_force_left_eV_per_angstrom": 0.185, "dopants": {"In": {"effective_coordination_number": 4.46, "oxygen_bond_angstrom": 2.1, "share_of_its_oxygens_on_Si": 0.28, "share_of_its_oxygens_on_Hf": 0.5}, "Mo": {"effective_coordination_number": 4.59, "oxygen_bond_angstrom": 1.834, "share_of_its_oxygens_on_Si": 0.15, "share_of_its_oxygens_on_Hf": 0.6}}, "Si_O_Si_bridges": 43, "oxygens_on_one_Si": 10, "O_O_bonds": 0}, "structure_from_the_learned_potentials": {"cell_angstrom": [10.5, 10.5, 30.0], "elements": "O O Si O O Si O O O O Si Si O Si O O Si Si Si O Si O O O Si Si O O O O Si Si O O O O Si O O O O O Si O Si Si O Si O O O O Si O O O O O O O O Si O Si Si Si O O Si O O O O O Hf O O O O O O Hf Hf Hf Hf O Hf Hf O O O O O O O Hf O Hf O O O O O O Hf O Hf Hf O O Hf O Hf O O O O O Hf Hf Hf O O Hf O O O Hf O O O Hf Hf O O Hf O O O O Hf Hf O O O O O O Mo O In In O O In O O O O Mo O Mo O O In O O O O Mo", "tags": "10011100110111100111001010010100011010000001010000110001011001111111010121122121211112211111222221211221122211222122111111112222111221221211222211111111111111111111111111", "positions_angstrom": [[8.948, 7.375, 11.156], [4.109, 6.675, 7.417], [1.584, 4.051, 7.94], [0.936, 8.144, 10.639], [7.327, 5.409, 10.969], [2.386, 3.367, 10.65], [2.352, 7.379, 5.663], [8.678, 5.124, 7.557], [5.121, 0.39, 10.275], [8.198, 3.668, 9.455], [1.629, 8.667, 6.384], [7.707, 6.626, 11.87], [9.701, 9.805, 11.726], [1.346, 9.183, 9.427], [5.081, 9.692, 12.65], [1.655, 8.47, 8.01], [7.398, 9.168, 8.473], [10.249, 1.591, 14.619], [9.358, 0.038, 10.31], [7.101, 0.812, 12.277], [3.836, 0.393, 6.242], [2.869, 3.189, 7.472], [5.929, 4.045, 13.055], [0.127, 3.354, 7.776], [4.984, 3.362, 11.933], [7.943, 5.652, 6.193], [7.91, 9.407, 5.373], [0.056, 10.168, 9.258], [6.96, 10.434, 7.553], [10.46, 7.863, 13.222], [5.672, 6.67, 7.836], [6.789, 10.482, 5.932], [5.194, 10.15, 5.692], [3.007, 2.02, 9.977], [10.01, 0.01, 15.019], [5.534, 3.272, 6.598], [10.187, 8.275, 11.672], [0.074, 8.82, 5.896], [6.182, 8.06, 8.532], [6.534, 6.389, 6.505], [7.602, 4.289, 5.321], [2.514, 9.981, 5.99], [3.943, 3.288, 6.242], [2.692, 9.963, 9.838], [9.007, 8.393, 6.099], [5.945, 8.444, 13.203], [3.984, 0.674, 7.847], [2.973, 6.073, 6.411], [8.116, 2.613, 7.223], [3.692, 1.853, 5.488], [0.974, 3.11, 11.357], [1.946, 4.393, 9.477], [9.042, 3.619, 8.071], [3.614, 4.779, 5.588], [7.008, 1.477, 5.288], [5.778, 3.381, 10.49], [8.846, 6.849, 5.546], [3.505, 4.006, 11.651], [8.979, 3.491, 12.379], [8.65, 8.45, 7.697], [5.913, 5.393, 8.804], [3.726, 0.663, 9.466], [9.456, 1.608, 10.585], [10.083, 2.472, 11.824], [5.564, 0.554, 11.86], [6.799, 4.447, 9.832], [0.058, 1.505, 13.042], [4.689, 1.825, 12.383], [7.038, 2.917, 6.057], [7.961, 9.858, 9.817], [1.665, 5.462, 7.162], [6.444, 3.972, 18.852], [0.413, 6.014, 24.706], [9.23, 6.134, 21.099], [10.212, 5.825, 19.323], [8.053, 7.755, 22.697], [5.333, 0.76, 22.892], [5.143, 2.541, 17.409], [8.098, 2.504, 24.652], [9.166, 2.26, 21.059], [0.408, 2.514, 24.711], [2.872, 7.723, 20.585], [7.805, 7.818, 20.617], [7.214, 2.019, 16.911], [10.255, 2.419, 19.336], [0.406, 9.517, 24.712], [6.806, 4.255, 24.279], [5.19, 9.521, 19.143], [6.579, 9.526, 20.661], [3.986, 9.583, 21.01], [3.908, 3.941, 18.975], [1.435, 2.724, 20.664], [8.054, 4.253, 22.694], [8.098, 9.5, 24.658], [5.333, 4.26, 22.889], [1.555, 7.765, 24.283], [0.083, 0.762, 22.895], [7.793, 0.718, 20.583], [2.803, 7.771, 22.696], [1.507, 9.331, 20.604], [3.98, 7.988, 19.014], [8.053, 0.752, 22.699], [5.333, 7.763, 22.891], [6.463, 2.51, 20.768], [10.496, 9.601, 19.307], [0.081, 7.765, 22.896], [4.218, 2.511, 23.178], [6.804, 7.756, 24.282], [0.566, 6.718, 15.458], [6.687, 6.179, 20.537], [1.553, 0.765, 24.286], [8.103, 5.999, 24.652], [9.469, 2.509, 23.181], [9.156, 9.506, 21.07], [5.657, 2.508, 24.706], [2.849, 9.516, 24.657], [6.926, 8.231, 18.574], [3.945, 2.51, 20.976], [2.663, 4.347, 20.52], [7.745, 3.933, 13.879], [7.482, 4.413, 20.667], [9.104, 0.578, 19.082], [1.112, 0.846, 19.094], [2.529, 0.787, 20.556], [2.804, 4.263, 22.693], [2.854, 6.015, 24.647], [2.851, 2.518, 24.655], [9.471, 6.009, 23.18], [6.7, 6.459, 16.553], [4.942, 9.06, 16.903], [6.92, 0.481, 15.897], [9.467, 9.512, 23.184], [6.802, 0.755, 24.284], [2.575, 8.555, 15.508], [5.66, 6.009, 24.703], [4.221, 6.012, 23.175], [3.862, 5.964, 21.118], [0.083, 4.26, 22.895], [9.061, 4.219, 19.542], [0.752, 2.468, 15.481], [1.558, 4.262, 24.281], [4.216, 9.512, 23.182], [5.656, 9.508, 24.71], [2.804, 0.769, 22.7], [0.788, 4.168, 18.443], [4.043, 0.821, 19.136], [4.936, 7.687, 14.29], [6.816, 3.713, 15.776], [8.01, 7.305, 17.364], [9.104, 2.535, 17.533], [7.856, 0.155, 14.114], [5.434, 4.712, 17.054], [9.219, 5.897, 17.46], [0.763, 8.784, 17.745], [0.446, 8.864, 15.784], [4.003, 6.209, 16.567], [8.299, 6.012, 13.289], [8.737, 8.38, 16.243], [0.95, 5.262, 13.145], [10.286, 6.097, 14.002], [8.657, 2.152, 14.707], [4.13, 7.878, 15.914], [6.302, 7.414, 12.013], [1.532, 6.124, 20.144], [10.335, 3.918, 16.607], [7.336, 8.728, 13.913], [9.266, 7.724, 19.116], [9.389, 4.756, 14.98], [6.525, 1.028, 18.804], [5.156, 2.506, 19.324]]}, "structure_after_r2SCAN": {"cell_angstrom": [10.5, 10.5, 30.0], "elements": "O O Si O O Si O O O O Si Si O Si O O Si Si Si O Si O O O Si Si O O O O Si Si O O O O Si O O O O O Si O Si Si O Si O O O O Si O O O O O O O O Si O Si Si Si O O Si O O O O O Hf O O O O O O Hf Hf Hf Hf O Hf Hf O O O O O O O Hf O Hf O O O O O O Hf O Hf Hf O O Hf O Hf O O O O O Hf Hf Hf O O Hf O O O Hf O O O Hf Hf O O Hf O O O O Hf Hf O O O O O O Mo O In In O O In O O O O Mo O Mo O O In O O O O Mo", "tags": "10011100110111100111001010010100011010000001010000110001011001111111010121122121211112211111222221211221122211222122111111112222111221221211222211111111111111111111111111", "positions_angstrom": [[8.705, 7.351, 11.167], [4.109, 6.675, 7.417], [1.584, 4.051, 7.94], [0.801, 8.0, 10.483], [7.173, 5.336, 11.069], [2.344, 3.305, 10.661], [2.352, 7.379, 5.663], [8.678, 5.124, 7.557], [5.07, 0.302, 10.288], [8.194, 3.693, 9.467], [1.629, 8.667, 6.384], [7.56, 6.547, 11.979], [9.729, 9.643, 11.762], [1.297, 9.153, 9.418], [4.914, 9.604, 12.673], [1.655, 8.47, 8.01], [7.398, 9.168, 8.473], [10.083, 1.489, 14.709], [9.349, -0.019, 10.407], [6.996, 0.635, 12.373], [3.836, 0.393, 6.242], [2.869, 3.189, 7.472], [5.881, 3.915, 13.078], [0.127, 3.354, 7.776], [4.951, 3.272, 11.915], [7.943, 5.652, 6.193], [7.91, 9.407, 5.373], [0.048, 10.2, 9.323], [6.96, 10.434, 7.553], [10.517, 7.389, 12.966], [5.672, 6.67, 7.836], [6.789, 10.482, 5.932], [5.194, 10.15, 5.692], [2.953, 1.957, 9.982], [9.775, -0.096, 15.049], [5.534, 3.272, 6.598], [10.094, 8.082, 11.564], [0.074, 8.82, 5.896], [6.182, 8.06, 8.532], [6.534, 6.389, 6.505], [7.602, 4.289, 5.321], [2.514, 9.981, 5.99], [3.943, 3.288, 6.242], [2.653, 9.904, 9.861], [9.007, 8.393, 6.099], [5.71, 8.384, 13.371], [3.984, 0.674, 7.847], [2.973, 6.073, 6.411], [8.116, 2.613, 7.223], [3.692, 1.853, 5.488], [0.945, 3.078, 11.422], [1.908, 4.344, 9.497], [9.042, 3.619, 8.071], [3.614, 4.779, 5.588], [7.008, 1.477, 5.288], [5.744, 3.316, 10.472], [8.846, 6.849, 5.546], [3.477, 3.934, 11.651], [8.989, 3.496, 12.519], [8.65, 8.45, 7.697], [5.913, 5.393, 8.804], [3.687, 0.602, 9.463], [9.392, 1.536, 10.779], [10.072, 2.444, 11.954], [5.47, 0.437, 11.882], [6.759, 4.419, 9.843], [0.073, 1.501, 13.184], [4.632, 1.743, 12.367], [7.038, 2.917, 6.057], [7.963, 9.84, 9.834], [1.665, 5.462, 7.162], [5.97, 4.007, 18.982], [-0.29, 6.116, 24.938], [8.591, 6.209, 21.307], [9.618, 5.936, 19.51], [7.35, 7.857, 22.929], [4.63, 0.861, 23.124], [4.608, 2.654, 17.568], [7.395, 2.605, 24.884], [8.44, 2.413, 21.28], [-0.295, 2.616, 24.943], [2.231, 7.829, 20.792], [7.161, 7.866, 20.84], [6.74, 2.066, 17.229], [9.65, 2.524, 19.603], [-0.297, 9.618, 24.944], [6.102, 4.356, 24.511], [4.606, 9.615, 19.332], [5.934, 9.592, 20.882], [3.329, 9.708, 21.23], [3.358, 4.047, 19.246], [0.757, 2.856, 20.921], [7.35, 4.354, 22.926], [7.394, 9.602, 24.889], [4.629, 4.361, 23.121], [0.852, 7.867, 24.515], [-0.62, 0.864, 23.127], [7.141, 0.795, 20.805], [2.1, 7.872, 22.928], [0.852, 9.428, 20.924], [3.369, 8.106, 19.234], [7.35, 0.853, 22.931], [4.629, 7.864, 23.123], [5.764, 2.619, 20.939], [9.89, 9.691, 19.613], [-0.622, 7.866, 23.128], [3.514, 2.612, 23.41], [6.101, 7.857, 24.514], [0.034, 6.951, 15.659], [6.069, 6.212, 20.756], [0.85, 0.866, 24.518], [7.399, 6.101, 24.884], [8.766, 2.611, 23.412], [8.491, 9.608, 21.307], [4.953, 2.61, 24.938], [2.146, 9.618, 24.888], [6.339, 8.265, 18.825], [3.264, 2.59, 21.213], [2.033, 4.442, 20.749], [7.655, 3.857, 13.977], [6.91, 4.462, 20.846], [8.505, 0.691, 19.344], [0.519, 0.93, 19.361], [1.945, 0.882, 20.798], [2.101, 4.364, 22.925], [2.151, 6.116, 24.879], [2.148, 2.619, 24.887], [8.768, 6.11, 23.412], [6.254, 6.652, 16.626], [4.523, 9.098, 17.115], [6.619, 0.608, 16.086], [8.764, 9.613, 23.415], [6.099, 0.856, 24.515], [2.21, 8.528, 15.771], [4.957, 6.11, 24.935], [3.518, 6.113, 23.406], [3.202, 6.074, 21.347], [-0.62, 4.361, 23.127], [8.514, 4.316, 19.724], [0.503, 2.265, 15.75], [0.855, 4.364, 24.513], [3.513, 9.614, 23.414], [4.952, 9.609, 24.942], [2.1, 0.87, 22.932], [0.271, 4.261, 18.662], [3.458, 0.942, 19.333], [4.586, 7.752, 14.445], [6.549, 3.671, 15.92], [7.507, 7.488, 17.573], [8.671, 2.587, 17.711], [7.554, 0.142, 14.33], [5.188, 4.768, 17.085], [8.663, 6.08, 17.668], [0.337, 8.78, 18.168], [0.108, 8.967, 16.208], [3.657, 6.213, 16.734], [8.212, 5.939, 13.375], [8.312, 8.693, 16.649], [0.956, 5.016, 13.922], [10.148, 6.026, 14.213], [8.513, 2.077, 14.697], [3.797, 7.883, 16.083], [6.156, 7.298, 12.262], [0.911, 6.238, 20.359], [10.085, 3.768, 16.764], [7.022, 8.71, 14.208], [8.679, 7.848, 19.383], [9.127, 4.734, 15.223], [5.936, 1.06, 19.015], [4.507, 2.618, 19.481]]}, "run_times": ["melt and quench of 2 cells with the learned potential PET-MAD, 64 runs (170 atoms): 1,964 to 9,350 s each on 4 vCPUs (AMD EPYC, Intel Xeon).", "r²SCAN relaxation, 128 runs (170 atoms): 116 to 1,309 s each on 16 vCPUs (AMD EPYC, Intel Xeon).", "HSE06 single point, 4 runs (170 atoms): 805 to 995 s each on 16 vCPUs (Intel Xeon)."]}